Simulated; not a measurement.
{"material": "amorphous Ti₉₀Ta₁₀ oxide", "family": "amorphous high-κ oxides", "design": {"base": "Ti", "second": "Ta", "second_percent": 10, "third": null, "third_percent": 0, "fourth": null, "fourth_percent": 0, "nitrogen": 0}, "nominal_atomic_percent": {"O": 67.21, "Ta": 3.28, "Ti": 29.51}, "method": "One cell of this glass, which learned potentials quenched from the melt and DFT then relaxed. One cell's values scatter about the glass's. Springs kept the hot anions from pairing. So fast a quench leaves more disorder than a real glass has, and the composition may really crystallise or unmix. VASP then calculated the cells in r²SCAN+rVV10 at one k-point, without spin. A cell counts as relaxed if no force is over 0.15 eV/Å. A learned potential proposes how the ions follow a strain or a field, and directions in which it slides are pinned. That can leave one cell's modulus a fifth too high. The moduli are Voigt's averages, an upper bound. Neighbours are counted within 1.32 times the cation's usual distance to its three nearest anions, and their means are over the cations. The mean bond length averages each kind of bond's median. The formation energy is from the elements' crystals and molecules, whose runs had their own cutoff and k-meshes, with no correction. The electrons' responses are plain r²SCAN's. The spectrum is of independent electrons on a finer mesh, with the empty bands raised by HSE06's shift. Tauc's line is fitted where α is 30,000 to 200,000 per cm, and no gap is given where it ends well below the cells' lowest transitions. The index is at 633 nm, from ε∞ in a finite field, with that spectrum's dispersion.", "check_against_measurements": {"summary": "Against measurements on dense films and bulk glasses of oxides and oxynitrides, this method's mean error, and its root-mean-square error in a change, were: density 1% low and 5% (45 cases); Young's modulus 18% low and 21% (29 cases); index 1% high and 3% (34 cases); dielectric constant κ 3% low and 37% (76 cases); Tauc gap 13% low and 23% (31 cases, and 1 with no value). Over amorphous materials of all sorts, they were 1% high and 2% for 50 bond lengths, and 1% high and 13% for 53 coordination numbers. No formation energy or thermal conductivity was compared.", "properties": {"density": {"bar": "met", "least_change_taken_as_resolved": "12%"}, "Young's modulus": {"bar": "missed, with an error in a change of 21% (23% among films), against a bar of 11% and 64% for predicting no change", "least_change_taken_as_resolved": "26%"}, "refractive index": {"bar": "missed, with an error in a change of 4.1% among films, against a bar of 3.5% and 19% for predicting no change", "least_change_taken_as_resolved": "7%"}, "dielectric constant κ": {"bar": "missed, with an error in a change of 37% (45% among films), against a bar of 15% and 90% for predicting no change", "least_change_taken_as_resolved": "57%"}, "Tauc gap": {"bar": "missed, with an error in a change of 23%, against a bar of 9% and 39% for predicting no change", "least_change_taken_as_resolved": "26%"}, "mean bond length": {"bar": "missed, with an error in a change of 2.7% among films, against a bar of 2% and 22% for predicting no change", "least_change_taken_as_resolved": "4%"}, "mean coordination number": {"bar": "missed, with an error in a change of 13% (15% among films), against a bar of 10% and 69% for predicting no change", "least_change_taken_as_resolved": "17%"}}}, "atoms_in_the_cell": {"O": 68, "Ta": 4, "Ti": 29}, "density_g_per_cm3": 4.52, "youngs_modulus_gpa": 112.127, "mean_coordination": 5.636, "mean_bond_length_angstrom": 1.946, "formation_energy_ev_per_atom": -3.236, "static_dielectric_constant": 30.315, "refractive_index": 2.383, "tauc_gap_ev": 4.025, "bulk_modulus_gpa": 85.215, "shear_modulus_gpa": 43.776, "electronic_dielectric_constant": 5.34, "hse06_gap_between_levels_at_gamma_ev": 3.862, "failures": [], "structure_from_the_learned_potential": {"cubic_cell_side_angstrom": 10.474, "positions_angstrom": {"O": [[5.74, 6.432, 6.305], [5.093, 4.414, 8.727], [0.849, 6.0, 2.71], [6.925, 5.828, 8.407], [9.178, 2.308, 6.027], [5.045, 8.748, 6.539], [3.529, 6.164, 5.024], [3.302, 9.696, 0.633], [10.332, 8.253, 4.312], [5.468, 8.114, 1.16], [4.971, 5.707, 0.256], [10.221, 6.595, 9.27], [1.663, 3.541, 1.668], [8.656, 4.51, 4.006], [1.776, 9.672, 3.11], [3.306, 0.603, 6.344], [9.781, 0.016, 2.856], [1.271, 8.543, 9.278], [8.311, 6.912, 3.288], [0.605, 0.17, 0.416], [5.781, 0.123, 10.178], [4.285, 3.952, 6.365], [6.429, 8.46, 9.137], [7.274, 1.772, 3.151], [5.881, 6.735, 3.156], [6.914, 2.865, 7.016], [8.09, 5.219, 6.361], [10.366, 9.32, 7.078], [2.414, 8.437, 6.084], [4.704, 2.695, 3.821], [4.778, 10.065, 3.512], [3.174, 7.237, 0.084], [2.441, 1.429, 2.713], [8.359, 10.367, 5.192], [10.43, 2.641, 3.591], [7.613, 6.378, 0.453], [6.75, 4.309, 1.703], [6.933, 10.138, 7.512], [1.763, 2.797, 6.516], [10.213, 4.54, 7.514], [6.158, 4.59, 4.804], [2.612, 3.76, 8.537], [4.663, 1.411, 1.678], [2.57, 3.711, 4.048], [8.905, 9.138, 9.832], [3.858, 3.373, 0.445], [0.829, 0.547, 5.213], [1.862, 5.286, 10.208], [8.421, 1.264, 8.48], [4.056, 4.898, 2.578], [7.502, 7.912, 5.379], [8.339, 0.786, 0.433], [0.615, 4.835, 5.26], [6.562, 2.758, 10.175], [5.976, 0.978, 5.618], [8.402, 4.264, 9.451], [8.024, 9.053, 2.15], [2.544, 6.027, 7.538], [4.71, 1.598, 8.23], [8.528, 7.495, 7.662], [1.525, 0.543, 8.071], [9.116, 3.095, 1.312], [0.344, 8.091, 1.293], [3.766, 9.667, 8.665], [0.256, 2.718, 9.699], [2.971, 7.6, 2.739], [2.757, 1.603, 9.826], [4.491, 7.122, 8.431]], "Ta": [[8.904, 2.493, 9.971], [0.948, 4.245, 3.392], [6.067, 4.475, 6.997], [4.336, 6.663, 1.927]], "Ti": [[2.057, 10.314, 9.822], [3.406, 10.29, 2.385], [1.51, 9.974, 6.479], [7.194, 7.433, 1.818], [0.762, 0.903, 3.509], [3.659, 5.58, 9.205], [1.897, 3.371, 10.316], [7.369, 10.236, 9.364], [4.289, 4.53, 4.626], [6.574, 4.843, 10.344], [2.825, 1.919, 7.77], [4.913, 0.088, 6.983], [4.629, 8.599, 9.82], [7.785, 1.135, 6.491], [1.221, 7.081, 10.425], [1.075, 7.868, 3.0], [9.496, 9.983, 1.103], [3.582, 2.952, 2.257], [1.523, 4.484, 7.009], [3.692, 7.233, 6.486], [9.388, 4.008, 5.689], [9.93, 8.387, 8.511], [8.653, 8.926, 4.13], [5.0, 1.874, 10.203], [7.947, 3.389, 2.641], [6.566, 7.774, 7.337], [7.227, 6.225, 4.586], [5.688, 1.199, 3.765], [8.829, 5.69, 8.248]]}}, "structure_relaxed_by_dft": {"cubic_cell_side_angstrom": 10.554, "positions_angstrom": {"O": [[5.975, 6.619, 6.572], [4.852, 4.536, 8.488], [0.658, 6.002, 2.721], [7.027, 5.396, 8.643], [9.285, 2.401, 6.159], [5.036, 8.894, 6.596], [3.821, 6.3, 5.124], [3.367, 9.743, 0.608], [10.36, 8.306, 4.295], [5.488, 8.143, 1.077], [5.104, 5.687, 0.184], [10.267, 6.618, 9.389], [1.655, 3.6, 1.692], [9.224, 4.327, 3.953], [1.923, 9.652, 3.035], [3.288, 0.547, 6.415], [9.912, 10.496, 2.856], [1.257, 8.558, 9.365], [8.133, 6.734, 3.392], [0.63, 0.09, 0.448], [5.875, 0.265, 10.168], [4.385, 3.9, 6.255], [6.427, 8.595, 9.089], [7.333, 1.831, 3.315], [5.714, 7.067, 3.198], [6.918, 2.891, 7.026], [8.181, 5.195, 6.512], [10.381, 9.266, 7.143], [2.406, 8.437, 6.223], [4.755, 2.771, 3.784], [4.887, 10.233, 3.428], [3.19, 7.246, 0.143], [2.539, 1.447, 2.771], [8.516, 0.08, 5.233], [0.217, 2.428, 3.575], [7.704, 6.553, 0.505], [6.957, 4.438, 1.854], [7.099, 10.226, 7.506], [1.839, 2.768, 6.508], [10.34, 4.574, 7.632], [6.248, 4.816, 4.858], [2.483, 3.701, 8.607], [4.655, 1.545, 1.559], [2.58, 3.909, 3.986], [8.956, 9.184, 9.899], [3.792, 3.489, 0.362], [0.867, 0.383, 5.263], [1.832, 5.315, 10.26], [8.4, 1.359, 8.591], [4.245, 4.933, 2.523], [7.505, 8.272, 5.367], [8.426, 0.735, 0.437], [0.69, 4.826, 5.343], [6.549, 2.944, 10.257], [5.995, 0.986, 5.704], [8.734, 4.348, 9.838], [8.107, 9.077, 2.249], [2.591, 5.974, 7.525], [4.644, 1.683, 8.276], [8.505, 7.438, 7.814], [1.486, 0.493, 8.152], [9.201, 2.951, 1.456], [0.318, 8.129, 1.289], [3.783, 9.79, 8.74], [0.257, 2.596, 9.85], [2.861, 7.377, 2.762], [2.731, 1.576, 9.946], [4.35, 7.222, 8.554]], "Ta": [[9.001, 2.498, 10.138], [0.796, 4.241, 3.425], [6.137, 4.552, 7.001], [4.282, 6.699, 1.801]], "Ti": [[2.097, 10.375, 9.892], [3.484, 10.454, 2.321], [1.451, 9.947, 6.597], [7.211, 7.528, 1.904], [0.895, 0.755, 3.537], [3.661, 5.588, 9.251], [1.881, 3.401, 10.417], [7.439, 10.348, 9.43], [4.269, 4.573, 4.62], [6.793, 4.95, 0.047], [2.746, 1.906, 7.839], [4.871, 0.166, 7.074], [4.649, 8.633, 9.846], [7.869, 1.27, 6.599], [1.181, 7.097, 10.499], [1.027, 7.844, 2.992], [9.615, 10.009, 1.099], [3.573, 3.071, 2.236], [1.558, 4.472, 7.071], [3.75, 7.318, 6.622], [9.498, 4.116, 5.828], [9.951, 8.358, 8.607], [8.786, 9.228, 4.18], [5.017, 1.984, 10.261], [8.087, 3.4, 2.762], [6.747, 8.218, 7.197], [6.829, 6.604, 4.599], [5.728, 1.267, 3.892], [8.869, 5.62, 8.374]]}}, "run_times": ["melt and quench on the learned potential PET-MAD-S 1.6, 5 runs (97 to 101 atoms): 3,330 to 7,803 s each on 4 vCPUs (AMD EPYC, Intel Xeon).", "r²SCAN+rVV10 relaxation in VASP, 6 runs (97 to 101 atoms): 473 to 4,375 s each on 16 vCPUs (AMD EPYC, Intel Xeon).", "r²SCAN response to a field in VASP, 4 runs (97 to 101 atoms): 1,013 to 1,618 s each on 16 vCPUs (AMD EPYC, Intel Xeon).", "r²SCAN+rVV10 force constants in VASP, 4 runs (97 to 101 atoms): 468 to 3,274 s each on 16 vCPUs (AMD EPYC, Intel Xeon).", "r²SCAN+rVV10 elastic constants in VASP, 6 runs (97 to 101 atoms): 1,169 to 4,273 s each on 16 vCPUs (AMD EPYC, Intel Xeon).", "HSE06 levels in VASP, 4 runs (97 to 101 atoms): 150 to 363 s each on 16 vCPUs (AMD EPYC, Intel Xeon).", "r²SCAN optical spectrum in VASP, 4 runs (97 to 101 atoms): 526 to 618 s each on 16 vCPUs (AMD EPYC, Intel Xeon).", "melt and quench on the learned potential PET-MAD-S 1.6 (with VASP's single points, to correct its pressure) (97 atoms): 6,139 s on 4 vCPUs (AMD EPYC)."]}